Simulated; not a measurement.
{"formula": "LuYO3", "space_group": "C2", "property": "piezoelectric response", "method": {"name": "r²SCAN, from the Berry phases and stresses of strained cells, the Born charges and the vibrations at Γ, at 0 K", "program": "dft", "known_error": "In our tests of r²SCAN on three crystals like wurtzite, d₃₃ was 2 to 20% from the measured one, and a soft crystal's coefficients, or those whose electrons' and atoms' parts largely cancel, can be much further off."}, "notes": ["The coefficients are the independent ones of one domain, in Voigt's notation, with x along a and y in the plane of a and b. e is for a held strain, and d for a free crystal. Both change sign in the inverted crystal.", "The remaining notes are on the crystal's structure and ground state.", "The gap in r²SCAN is typically 20 to 30% too narrow, by our tests."], "caution": "Some of these results are doubtful; see the notes after them.", "structure": {"cell": {"a": 14.822, "b": 10.485, "c": 10.481, "beta": 135}, "sites": [["Lu", "2a", 0, 0, 0], ["Lu", "2a", 0, 0.4987, 0], ["Lu", "4c", 0.2181, 0.4671, 0.9683], ["Lu", "4c", 0.249, 0.2171, 0.2156], ["Lu", "4c", 0.2491, 0.717, 0.2806], ["Y", "2b", 0, 0.4357, 0.5], ["Y", "2b", 0, 0.9343, 0.5], ["Y", "4c", 0.0009, 0.217, 0.7515], ["Y", "4c", 0.0024, 0.7175, 0.7549], ["Y", "4c", 0.2187, 0.9671, 0.4684], ["O", "4c", 0.0994, 0.3477, 0.9925], ["O", "4c", 0.0989, 0.8472, 0.2039], ["O", "4c", 0.101, 0.0886, 0.4936], ["O", "4c", 0.1016, 0.5882, 0.7109], ["O", "4c", 0.1278, 0.5756, 0.2768], ["O", "4c", 0.1299, 0.3566, 0.4793], ["O", "4c", 0.1302, 0.0733, 0.9791], ["O", "4c", 0.1323, 0.8589, 0.785], ["O", "4c", 0.1407, 0.1195, 0.2578], ["O", "4c", 0.1422, 0.8123, 0.5228], ["O", "4c", 0.1442, 0.616, 0.0255], ["O", "4c", 0.1454, 0.316, 0.7663]], "relaxed_in": "r²SCAN", "starting_structure": "a guess, made by putting other elements into another crystal's structure, and relaxing or resizing it with learned potentials"}, "values": {"largest_longitudinal_e_C_per_m2": 0.06, "largest_longitudinal_d_pC_per_N": 0.3, "largest_shear_d_pC_per_N": 0.6, "size_of_hydrostatic_d_pC_per_N": 0.2, "largest_longitudinal_g_mV_m_per_N": 2.4, "largest_thickness_coupling_k2_percent": 0.0, "largest_shear_thickness_coupling_k2_percent": 0.0, "largest_clamped_film_e31f_C_per_m2": 0.04, "largest_harvesting_figure_GPa": 0.01, "e_C_per_m2": {"e14": -0.01, "e16": -0.04, "e21": -0.05, "e22": -0.03, "e23": -0.03, "e25": 0.0, "e34": -0.01, "e36": 0.0}, "d_pC_per_N": {"d14": -0.2, "d16": -0.5, "d21": -0.2, "d22": 0.0, "d23": -0.1, "d25": 0.1, "d34": -0.2, "d36": 0.0}, "elastic_constants_GPa": {"C11": 256, "C12": 118, "C13": 96.6, "C22": 235, "C23": 118, "C33": 256, "C44": 78.6, "C55": 58.9, "C66": 78.5, "C15": 0.3, "C25": 0.0, "C35": 0.2, "C46": -0.4}}, "ground_state": {"method": "r²SCAN", "program": "dft", "energy_above_hull_meV_per_atom": 3, "magnetic_order": "none"}, "notes_on_the_results": {"notes": ["The longitudinal e is largest in size along (x, y, z) = (0.76, 0.64, 0.06), at −0.06 C/m². Of that, 0.00 comes from the electrons with the atoms held, and −0.06 from the atoms' shifts, to which the vibration at 286 cm⁻¹ (75% O and 21% Y, by kinetic energy) gives −0.05.", "A plate's most nearly longitudinal thickness vibration has a coupling k² of under 0.1%, however the plate is cut. A shear thickness vibration's k² is under 0.1% in any cut.", "In a film that its substrate holds in the plane, the transverse coefficient e₃₁,f, which is the charge on its faces for a stretch in the plane, is up to 0.04 C/m² in size, with the film's normal along (x, y, z) = (0.86, 0.52, 0.00). The harvesting figure e₃₁,f²/ε is under 0.1 GPa.", "In size, the largest longitudinal d is 0.3 pC/N, along (x, y, z) = (0.82, 0.57, 0.05). The largest voltage coefficient g of a plate with electrodes on its faces, which is d over the free crystal's permittivity, both along its normal, is 2.4 mV m/N, along (x, y, z) = (0.82, 0.58, 0.05). The largest shear coefficient of any cut is 0.6 pC/N in size, with the field along (x, y, z) = (0.99, 0.00, 0.17), and the shear in a plane that contains the field. The hydrostatic coefficient, which is the polarisation that an equal pressure on all sides gives, is 0.2 pC/N in size. For a field along the polar axis, in whichever sense gives the larger result, the least of the three principal strain coefficients is 0.0 pC/N. That is no further from zero than its error of 0.8 pC/N, so its sign isn't settled.", "No total e here reaches 0.1 C/m², and two programs' values can differ by 0.02 C/m², so e and the figures that follow from it are rough."]}, "run_times": {"this_property": ["r²SCAN DFPT Γ-point phonons, permittivity and Born charges with their ground state (40 atoms, 24 k-points, further k-points of its own for the field's response): 6.3 min on 16 vCPUs (AMD EPYC).", "r²SCAN single point with Berry-phase polarisation, 9 runs (40 atoms, 3×3×3 k-mesh): 18 to 37 s each on 16 vCPUs (AMD EPYC), summing to 3.8 min.", "Together these used 2.7 vCPU-hours."]}}